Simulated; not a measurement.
{"formula": "ZnIn2Cl4", "space_group": "P2_1/m", "property": "orbital make-up of the electronic states", "method": {"name": "r²SCAN+rVV10, with Löwdin's projections of the states", "program": "our DFT code", "known_error": "In our tests on 61 crystals, our DFT code and VASP agreed within 0.05 eV on a centre and 1 point on a share nine times in ten, but another choice of orbitals often changes a share by 10 to 60% of itself, and typically moves a centre by 0.1 eV, or by 0.3 for an early metal's d and 0.7 for a metal's p."}, "notes": ["Our DFT code projects the states on free atoms' orbitals, made orthogonal by Löwdin's method, and our own script averages over energy, so counts and shares are approximate.", "A shell's centre is the mean energy of the middle 80% of its filled states, over all its element's atoms, and its marks are the means around their 10% and 90% points. Its count includes its share of the bonds, so a formally empty shell has one too.", "In our tests against measurement (in arXiv:1505.05245 and arXiv:2007.11150), r²SCAN put the d states of Zn and Cd 1.6 to 3.2 eV too high.", "Energies are from the valence-band top, and states are counted down to −17 eV. A shell may have gaps between its marks, so its centre is a mean and needn't be a level. Weight in a distant band can pull a mark far out, and the centre too.", "The shares of the highest filled and the lowest empty state are means over any states that are degenerate with them. Those within 0.3 eV can differ, since a flatter band nearby can outweigh that state.", "The rest of the states lies in shells that aren't named, such as most elements' outer s, or in no orbital, as between the atoms. Most metals' empty p shells aren't projected on, so their neighbours' counts and shares take in part of that weight.", "These states are calculated without spin–orbit coupling, which would split In 5p.", "The remaining notes are on the crystal's structure and ground state.", "The gap of a halide in r²SCAN+rVV10 is typically 25 to 35% too narrow, by our tests."], "values": {"filled_shells": {"Zn 3d": {"electrons_per_atom": 10.0, "centre_eV": -6.15, "lower_mark_eV": -6.3, "upper_mark_eV": -4.7}, "In 5s": {"electrons_per_atom": 1.9, "centre_eV": -1.98, "lower_mark_eV": -4.6, "upper_mark_eV": -0.2}, "In 5p": {"electrons_per_atom": 0.8, "centre_eV": null, "lower_mark_eV": null, "upper_mark_eV": -1.4}, "Cl 3p": {"electrons_per_atom": 5.5, "centre_eV": -2.71, "lower_mark_eV": -4.9, "upper_mark_eV": -1.3}}, "shares_within_0.3_eV_of_the_valence_band_top_percent": {"In 5s": 52, "Cl 3p": 41, "In 5p": 4, "Zn 3d": 1, "the rest": 1}, "shares_within_0.3_eV_of_the_conduction_band_bottom_percent": {"In 5p": 85, "Cl 3p": 7, "In 5s": 1, "the rest": 7}, "shares_of_the_highest_filled_state_percent": {"In 5s": 53, "Cl 3p": 40, "In 5p": 5, "Zn 3d": 1, "the rest": 1}, "shares_of_the_lowest_empty_state_percent": {"In 5p": 87, "Cl 3p": 4, "In 5s": 1, "the rest": 8}}, "structure": {"cell": {"a": 6.477, "b": 6.894, "c": 9.473, "beta": 114.12}, "sites": [["Zn", "2e", 0.2166, 0.25, 0.2777], ["In", "2e", 0.6711, 0.25, 0.9196], ["In", "2e", 0.8471, 0.25, 0.5061], ["Cl", "2e", 0.4081, 0.25, 0.5398], ["Cl", "2e", 0.4632, 0.25, 0.1669], ["Cl", "4f", -0.0151, 0.5095, 0.1972]], "relaxed_in": "r²SCAN+rVV10", "starting_structure": "a calculated one from the Open Quantum Materials Database"}, "ground_state": {"method": "r²SCAN+rVV10", "program": "our DFT code", "energy_above_hull_meV_per_atom": 7, "magnetic_order": "none"}, "notes_on_the_results": {"notes": ["Part of In 5p lies far down, among the s bands, which pull its lower mark down to −15.2 eV, and can pull its centre too, which comes out at −5.22 eV, so neither is given as a value."]}, "run_times": {"this_property": ["Our DFT code, r²SCAN+rVV10 single point with density of states (14 atoms, 48 k-points, 504-point k-mesh for the density of states): 50 s on 16 vCPUs (Intel Xeon)."]}}